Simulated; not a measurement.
{"formula": "Eu2O2(SO4)", "space_group": "C2/c", "property": "the elastic constants, and the bulk, shear and Young's moduli, in a hybrid", "method": {"name": "small strains in a hybrid, starting from the crystal as relaxed in r²SCANh", "program": "dft", "run_in": "r²SCANh", "as_run": ["The DFT code strained the relaxed crystal in r²SCANh. Its stresses aren't corrected for its coarse k-mesh, since r²SCAN may not hold this insulator's state."], "in_general": "The crystal is strained slightly along each independent direction, in the hybrid that relaxed it and its own magnetic order. Each cell's atoms are relaxed on a coarse k-mesh, and r²SCAN's change of stress on a fine one corrects for that, except in a magnetic or correlated insulator, or where a strain nearly closes r²SCAN's gap. The moduli are Hill's means at 0 K. The DFT code relaxes the crystal and each strained cell's atoms, and gives the stresses. Our own scripts combine them and fit the constants."}, "notes": ["The DFT code strained the relaxed crystal in r²SCANh. Its stresses aren't corrected for its coarse k-mesh, since r²SCAN may not hold this insulator's state."], "values": {"bulk_modulus_in_GPa": 126, "shear_modulus_in_GPa": 51, "Young's_modulus_in_GPa": 135}, "structure": {"cell": {"a": 13.802, "b": 4.17, "c": 8.081, "beta": 107.38}, "sites": [["Eu", "8f", 0.1689, 0.0081, 0.0839], ["S", "4e", 0, 0.4472, 0.25], ["O", "8f", 0.0007, 0.2376, 0.3982], ["O", "8f", 0.0919, 0.3549, 0.7956], ["O", "8f", 0.2461, 0.4826, 0.6231]], "relaxed_in": "r²SCANh", "starting_structure": "a measured one from the Crystallography Open Database"}, "notes_on_the_results": {"notes": ["Elastic constants in GPa (atoms relaxed under strains of about 1%, x along a and y in the plane of a and b): C₁₁ = 178, C₁₂ = 104, C₁₃ = 89.1, C₂₂ = 202, C₂₃ = 85.7, C₃₃ = 199, C₄₄ = 77.3, C₅₅ = 47.4, C₆₆ = 40.3, C₁₅ = −9.6, C₂₅ = 9.6, C₃₅ = 3.5, C₄₆ = −4.8.", "A polycrystal, by Hill's mean: bulk modulus 126 GPa, shear modulus 50.9 GPa, Young's modulus 135 GPa, Poisson's ratio 0.32."]}, "run_times": {"this_calculation": ["r²SCANh relaxation in a fixed cell for the elastic constants, 9 runs (18 atoms, 60 k-points, spin-polarised): from 92 s (5 steps) to 10 min (6 steps) on 16 vCPUs, summing to 34 min."]}}